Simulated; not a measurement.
{"formula": "Ba2LaMnSe5", "space_group": "Cmc2_1", "property": "effective masses", "method": {"name": "r²SCAN+rVV10 without spin–orbit coupling or phonons, as the bare bands' conductivity masses, averaged over each edge's carriers at 300 K", "program": "The DFT code and BoltzTraP2 26.3.1"}, "notes": ["A carrier's mass is the harmonic mean over directions.", "The distance to the next band is the least at one k-point, among the states within 0.1 eV of the edge.", "The masses are averaged over magnetic domains.", "The moments are held in their order, which a real crystal may have lost at 300 K. Another order, even of nearly the same energy, can halve or double a heavy mass.", "The remaining notes are on the crystal's structure and ground state.", "r²SCAN+rVV10 can choose the wrong magnetic order, or give one to a crystal that really has none."], "caution": "Some of these results are doubtful; see the notes after them.", "values": {"electron_mass_mₑ": 4.2, "electron_masses_by_direction_mₑ": {"along b": 3.4, "along c": 4.5, "along a": 5.4}, "electron_density_of_states_mass_mₑ": 5.1, "effective_density_of_conduction_states_at_300_K_per_cm3": 2.9e+20, "distance_to_the_next_conduction_band_of_its_spin_eV": 0.0, "hole_mass_mₑ": 4.3, "hole_masses_by_direction_mₑ": {"along c": 3.2, "along a": 4.2, "along b": 7.2}, "hole_density_of_states_mass_mₑ": 9.3, "effective_density_of_valence_states_at_300_K_per_cm3": 7.1e+20, "distance_to_the_next_valence_band_of_its_spin_eV": 0.0}, "structure": {"cell": {"a": 4.439, "b": 18.279, "c": 13.361}, "sites": [["Ba", "4a", 0, 0.1188, 0], ["Ba", "4a", 0, 0.1277, 0.3445], ["La", "4a", 0, 0.1899, 0.6576], ["Mn", "4a", 0, 0.4554, 0.2596], ["Se", "4a", 0, 0.0211, 0.6787], ["Se", "4a", 0, 0.3076, 0.0099], ["Se", "4a", 0, 0.3252, 0.3172], ["Se", "4a", 0, 0.3462, 0.6725], ["Se", "4a", 0, 0.4942, 0.9238]], "relaxed_in": "r²SCAN+rVV10", "starting_structure": "a calculated one from the Alexandria database"}, "ground_state": {"method": "r²SCAN+rVV10", "program": "dft", "energy_above_hull_meV_per_atom": 76, "magnetic_order": "antiferromagnetic"}, "notes_on_the_results": {"notes": ["The gap of these bands, 0.27 eV, is well under HSE06's, 0.72, but HSE06 can overstate the gaps of such compounds, so either may be the nearer.", "The real crystal may be a metal, without these band edges.", "The magnetic cell is twice as large as the crystal's primitive cell. That folds the bands, so the next band can be the same one, brought from another wavevector.", "The remaining notes are on the crystal's structure and ground state.", "Against the structure on which the magnetic orders were first compared, the lowest one's relaxation strains the crystal by up to 1.6% and shifts atoms by up to 0.12 Å.", "Calculated moments can open a gap as narrow as this crystal's in one that is really a metal, as r²SCAN's do in TaSe₂, though a real gap may also be wider."], "on_the_method": {"known_error": "We have no test on magnets or on bands as narrow as its electrons' and holes', whose masses depend strongly on the functional, and whose real carriers often hop as small polarons."}}, "run_times": {"this_property": ["r²SCAN+rVV10 single point with band energies, 9 runs (36 atoms, 96 k-points, spin-polarised): from 1.9 min (bands at 2 k-points) to 14 min (bands at 254 k-points) on 16 vCPUs (AMD EPYC), summing to 78 min.", "BoltzTraP2, band interpolation and Boltzmann transport (36 atoms, 16 bands, 673 irreducible k-points): 19 s on 4 vCPUs (AMD EPYC).", "Together these used 21 vCPU-hours."]}}